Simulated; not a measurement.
{"material": "amorphous Mg₂Pr₂O₅ on GaN", "family": "amorphous insulators on GaN and silicon carbide", "design": {"channel": "GaN", "host": "Pr", "guest": "Mg", "share": 0.5, "nitrogen": 0}, "what": "one cell of amorphous Mg₂Pr₂O₅", "formula": "Mg24Pr24O60", "method": "Quenched from the melt with the learned potential PET-MAD, which also gave the vibrations, and relaxed with its cell in r²SCAN (our DFT code). The gap with vibrations is from one snapshot, so its difference from the gap at rest is noisy. A gap is at Γ. It passes over one filled level for every 20 anions, and up to as many empty ones that are spread over fewer than ten atoms. The optical permittivity is from r²SCAN in VASP.", "check_against_measurements": {"summary": "Barriers for holes were compared with 18 photoemission values from three groups, mostly of simple oxides on GaN. A change of insulator within one group's values was 0.63 eV off, against 1.03 eV for predicting no change, but among the metal oxides alone it was hardly better than predicting no change. Barriers for electrons failed the same check (1.6 eV off, no better than no change), and oxynitrides, the interface's own dipole and the other properties are unchecked.", "properties": {"barrier for holes": {"bar": "missed, with an error in a change of 0.63 eV, where 0.5 was allowed and predicting no change gives 1.03", "least_change_taken_as_resolved": "0.65 eV"}}, "failed": {"barrier for electrons": "an error in a change of 1.63 eV, against a bar of 0.50 and 1.60 for predicting no change"}}, "known_limit": "Against 12 measured cases on GaN and SiC, ten of this method's conduction edges were within about 0.8 eV, as often high as low. MgO's was about 3 eV too low, and that of an oxide of Al and Ti 1.5 eV too high. So a change in the barrier for electrons between insulators was no better than predicting none. Where our DFT code holds a lanthanide's 4f shell in the core, it uses pslibrary's PAW files with an added f projector. That projector was set by agreement with VASP, so a repeat in VASP isn't wholly independent.", "caveats": ["The learned potential treated Pr as La. DFT has Pr with its 4f shell in the core, so the edges leave out any 4f levels.", "By our own rule, a cell is partly crystallised if its cations' strongest Bragg peak is over half a perfect crystal's. Glassy ones have 0.15 to 0.4 of it, and some lie between.", "The hybrid's gaps of these glasses can miss those of real films by about 2 eV either way. Silica's is 9.9 eV against a measured 8.9 (Afanas'ev and Stesmans, 2000), and MgO's barriers on GaN are 2.3 eV for holes and 0.1 for electrons, against a measured 1.2 and 2.8 (Supardan and colleagues, 2019)."], "quench_ps": 13.8, "partly_crystallised": false, "density_g_cm3": 5.074, "optical_permittivity_zz": 3.642, "gap_ev": {"r2scan": 3.771, "hse06": 4.711, "dielectric_dependent_pbe0": 5.655, "dielectric_dependent_pbe0_with_vibrations": 5.32}, "cations": {"Mg": {"anions_around": 4.25, "median_bond_angstrom": 1.983}, "Pr": {"anions_around": 6.75, "median_bond_angstrom": 2.464}}, "largest_force_left_ev_angstrom": 0.034, "structure_from_learned_potential": {"lattice_angstrom": [[11.806, 0.0, 0.0], [0.0, 11.806, 0.0], [0.0, 0.0, 11.806]], "sites_fractional": [["O", 0.1566, 0.3484, 0.433], ["O", 0.3133, 0.8608, 0.5154], ["O", 0.6522, 0.3903, 0.0383], ["Pr", 0.0399, 0.2312, 0.3027], ["O", 0.8201, 0.6505, 0.1009], ["O", 0.005, 0.3171, 0.1272], ["Pr", 0.1236, 0.9456, 0.5043], ["Pr", 0.8964, 0.1829, 0.5904], ["Mg", 0.425, 0.9812, 0.5646], ["O", 0.4587, 0.9147, 0.7116], ["Mg", 0.7163, 0.3513, 0.888], ["O", 0.6195, 0.1542, 0.2167], ["O", 0.3146, 0.0767, 0.4058], ["Pr", 0.9506, 0.1383, 0.0107], ["Pr", 0.5117, 0.5066, 0.9689], ["O", 0.6506, 0.4502, 0.5151], ["Mg", 0.3039, 0.66, 0.8648], ["Pr", 0.2708, 0.9043, 0.7829], ["O", 0.3677, 0.3524, 0.9931], ["O", 0.0718, 0.277, 0.6661], ["Mg", 0.8293, 0.6506, 0.9266], ["Mg", 0.6697, 0.7181, 0.1066], ["Mg", 0.7176, 0.9012, 0.9786], ["Pr", 0.8478, 0.4387, 0.1119], ["O", 0.142, 0.2573, 0.8972], ["O", 0.3743, 0.0323, 0.8974], ["Mg", 0.3388, 0.6971, 0.5377], ["O", 0.482, 0.3641, 0.2581], ["O", 0.5987, 0.2868, 0.794], ["O", 0.1162, 0.0084, 0.908], ["Mg", 0.122, 0.9083, 0.2183], ["O", 0.1431, 0.0647, 0.1793], ["O", 0.5332, 0.969, 0.4381], ["O", 0.755, 0.9639, 0.3575], ["Pr", 0.1578, 0.4477, 0.0951], ["O", 0.0482, 0.1167, 0.4729], ["Mg", 0.2714, 0.13, 0.2586], ["O", 0.8793, 0.9453, 0.9906], ["O", 0.1825, 0.7655, 0.9031], ["Mg", 0.0955, 0.134, 0.7791], ["O", 0.0016, 0.5418, 0.9928], ["O", 0.1979, 0.051, 0.6713], ["O", 0.7035, 0.1885, 0.4459], ["Pr", 0.5321, 0.0926, 0.79], ["Mg", 0.2303, 0.5407, 0.6736], ["Mg", 0.0851, 0.6279, 0.8786], ["Mg", 0.6227, 0.3169, 0.1832], ["O", 0.9524, 0.7404, 0.8458], ["O", 0.4352, 0.6967, 0.9481], ["O", 0.2007, 0.5875, 0.5045], ["Pr", 0.5026, 0.3841, 0.6532], ["O", 0.3237, 0.6776, 0.7035], ["Mg", 0.9809, 0.6569, 0.1142], ["Pr", 0.9788, 0.3869, 0.8205], ["O", 0.3965, 0.1258, 0.1515], ["O", 0.9077, 0.6249, 0.5451], ["Pr", 0.2374, 0.227, 0.5682], ["Pr", 0.8659, 0.9017, 0.1992], ["O", 0.0684, 0.5552, 0.7224], ["O", 0.6982, 0.7337, 0.3459], ["Pr", 0.5656, 0.7618, 0.783], ["Pr", 0.3164, 0.4523, 0.3643], ["Mg", 0.7512, 0.3489, 0.4267], ["Mg", 0.2675, 0.3689, 0.8609], ["O", 0.8898, 0.102, 0.2022], ["O", 0.7953, 0.9977, 0.5968], ["O", 0.2618, 0.583, 0.2061], ["O", 0.6876, 0.7417, 0.9389], ["O", 0.0093, 0.8529, 0.3492], ["Pr", 0.8573, 0.9273, 0.7654], ["O", 0.0405, 0.8084, 0.1167], ["Mg", 0.0444, 0.857, 0.9549], ["Pr", 0.0165, 0.4525, 0.5296], ["O", 0.9966, 0.8479, 0.6187], ["O", 0.9317, 0.1123, 0.7796], ["Pr", 0.1249, 0.6769, 0.3385], ["O", 0.6676, 0.9615, 0.8388], ["O", 0.0254, 0.5525, 0.233], ["O", 0.4327, 0.6106, 0.4274], ["Pr", 0.4982, 0.1889, 0.3963], ["Pr", 0.6009, 0.563, 0.3426], ["O", 0.5608, 0.5462, 0.7708], ["O", 0.3994, 0.3288, 0.487], ["Mg", 0.3685, 0.9135, 0.3617], ["O", 0.7982, 0.5016, 0.856], ["Pr", 0.2503, 0.1215, 0.0057], ["O", 0.4672, 0.8883, 0.2301], ["O", 0.3066, 0.3905, 0.7027], ["O", 0.7335, 0.7508, 0.6649], ["O", 0.6692, 0.8933, 0.1348], ["O", 0.8674, 0.383, 0.6545], ["Mg", 0.5309, 0.0257, 0.157], ["Mg", 0.6774, 0.0295, 0.4939], ["Pr", 0.7478, 0.5449, 0.6658], ["Mg", 0.6143, 0.8747, 0.3142], ["O", 0.8552, 0.2902, 0.9486], ["Mg", 0.7572, 0.1213, 0.2969], ["O", 0.7308, 0.4037, 0.2722], ["Pr", 0.3763, 0.7351, 0.1413], ["O", 0.223, 0.523, 0.9031], ["O", 0.2462, 0.826, 0.2802], ["O", 0.2409, 0.2938, 0.2156], ["Pr", 0.8282, 0.8049, 0.4909], ["Mg", 0.9894, 0.6957, 0.679], ["O", 0.5423, 0.622, 0.1497], ["Mg", 0.3906, 0.2937, 0.1428], ["O", 0.9125, 0.3189, 0.4261], ["O", 0.4732, 0.1404, 0.6058]]}, "structure_after_r2scan": {"lattice_angstrom": [[12.102, -0.219, 0.273], [-0.219, 11.32, -0.261], [0.273, -0.261, 11.782]], "sites_fractional": [["O", 0.1613, 0.3441, 0.4244], ["O", 0.3146, 0.8724, 0.5313], ["O", 0.6532, 0.393, 0.0464], ["Pr", 0.0499, 0.221, 0.2948], ["O", 0.8246, 0.6594, 0.1035], ["O", 0.0061, 0.309, 0.1267], ["Pr", 0.1269, 0.9371, 0.4993], ["Pr", 0.9043, 0.1731, 0.582], ["Mg", 0.4384, 0.9856, 0.5742], ["O", 0.4677, 0.9142, 0.7134], ["Mg", 0.7173, 0.345, 0.8972], ["O", 0.6245, 0.1471, 0.225], ["O", 0.3275, 0.0893, 0.3995], ["Pr", 0.9475, 0.1364, 0.0082], ["Pr", 0.5272, 0.5062, 0.9572], ["O", 0.6473, 0.4511, 0.5196], ["Mg", 0.303, 0.6682, 0.8715], ["Pr", 0.2715, 0.9063, 0.7631], ["O", 0.3694, 0.3672, 0.9833], ["O", 0.0734, 0.2838, 0.6607], ["Mg", 0.8282, 0.6507, 0.9285], ["Mg", 0.6712, 0.7079, 0.1147], ["Mg", 0.7125, 0.8973, 0.9865], ["Pr", 0.8529, 0.435, 0.1208], ["O", 0.1367, 0.2693, 0.9025], ["O", 0.3572, 0.052, 0.8785], ["Mg", 0.3375, 0.7007, 0.5353], ["O", 0.4825, 0.3608, 0.2577], ["O", 0.5879, 0.3013, 0.8121], ["O", 0.102, 0.0216, 0.9081], ["Mg", 0.1197, 0.9019, 0.2216], ["O", 0.1556, 0.0612, 0.1844], ["O", 0.5368, 0.9738, 0.4424], ["O", 0.7598, 0.9611, 0.3631], ["Pr", 0.1522, 0.4451, 0.0855], ["O", 0.0574, 0.1091, 0.4645], ["Mg", 0.2889, 0.1302, 0.2502], ["O", 0.8711, 0.9391, 0.9867], ["O", 0.1786, 0.7765, 0.8883], ["Mg", 0.0938, 0.1378, 0.7767], ["O", 0.9954, 0.5364, 0.9831], ["O", 0.1924, 0.0539, 0.6639], ["O", 0.7052, 0.1905, 0.454], ["Pr", 0.5292, 0.0981, 0.804], ["Mg", 0.2284, 0.5406, 0.6747], ["Mg", 0.0828, 0.6301, 0.8719], ["Mg", 0.6239, 0.3127, 0.1852], ["O", 0.9498, 0.742, 0.8413], ["O", 0.4303, 0.6951, 0.9596], ["O", 0.1994, 0.5887, 0.5052], ["Pr", 0.4996, 0.3779, 0.655], ["O", 0.3253, 0.6829, 0.7046], ["Mg", 0.9827, 0.6584, 0.1072], ["Pr", 0.9689, 0.3811, 0.8188], ["O", 0.406, 0.1253, 0.1287], ["O", 0.9136, 0.6188, 0.5399], ["Pr", 0.2402, 0.2291, 0.5602], ["Pr", 0.8631, 0.8897, 0.1975], ["O", 0.0658, 0.553, 0.7178], ["O", 0.6983, 0.7282, 0.3439], ["Pr", 0.5681, 0.765, 0.788], ["Pr", 0.3177, 0.4486, 0.3559], ["Mg", 0.7613, 0.353, 0.4339], ["Mg", 0.2665, 0.3749, 0.8571], ["O", 0.896, 0.0947, 0.2036], ["O", 0.7927, 0.9943, 0.5988], ["O", 0.2499, 0.5763, 0.2134], ["O", 0.6814, 0.7278, 0.9444], ["O", 0.9983, 0.8385, 0.3493], ["Pr", 0.8515, 0.9256, 0.7686], ["O", 0.0384, 0.817, 0.107], ["Mg", 0.041, 0.8631, 0.947], ["Pr", 0.0216, 0.4431, 0.5341], ["O", 0.9931, 0.8539, 0.6186], ["O", 0.9309, 0.1229, 0.7795], ["Pr", 0.1141, 0.6641, 0.3447], ["O", 0.66, 0.9637, 0.8545], ["O", 0.0164, 0.5491, 0.2195], ["O", 0.426, 0.6262, 0.4081], ["Pr", 0.5099, 0.1927, 0.4026], ["Pr", 0.5968, 0.5547, 0.3482], ["O", 0.5634, 0.5538, 0.7613], ["O", 0.4028, 0.3385, 0.4856], ["Mg", 0.3666, 0.9167, 0.3716], ["O", 0.7944, 0.4971, 0.8528], ["Pr", 0.2388, 0.1317, 0.0065], ["O", 0.4645, 0.8881, 0.2388], ["O", 0.3065, 0.3903, 0.6988], ["O", 0.739, 0.753, 0.6729], ["O", 0.6686, 0.8879, 0.1444], ["O", 0.8635, 0.3718, 0.6494], ["Mg", 0.5303, 0.022, 0.1571], ["Mg", 0.6799, 0.0296, 0.5002], ["Pr", 0.75, 0.542, 0.6682], ["Mg", 0.6151, 0.8743, 0.3163], ["O", 0.8489, 0.2901, 0.9597], ["Mg", 0.7625, 0.1227, 0.3001], ["O", 0.7307, 0.3992, 0.2794], ["Pr", 0.3864, 0.7175, 0.1593], ["O", 0.2125, 0.5292, 0.9008], ["O", 0.2324, 0.8307, 0.3047], ["O", 0.2467, 0.2939, 0.1961], ["Pr", 0.8322, 0.8052, 0.4871], ["Mg", 0.9891, 0.6959, 0.6752], ["O", 0.5427, 0.61, 0.155], ["Mg", 0.4001, 0.301, 0.1273], ["O", 0.9165, 0.3096, 0.4183], ["O", 0.4796, 0.1541, 0.6179]]}, "run_times": ["r²SCAN and HSE06 on the channel's crystal in our DFT code (4 atoms): 11 s on 16 vCPUs (Intel Xeon).", "melt, quench and vibrations of the glass with PET-MAD, 6 runs (108 atoms): 841 to 1,004 s each on 4 vCPUs (Intel Xeon).", "r²SCAN relaxation of the glass in our DFT code, 6 runs (108 atoms): 137 to 1,464 s each on 16 vCPUs (AMD EPYC, Intel Xeon).", "levels of the glass in our DFT code, once with HSE06 and twice with dielectric-dependent PBE0, 6 runs (108 atoms): 282 to 1,010 s each on 16 vCPUs (AMD EPYC, Intel Xeon).", "melt and quench of the insulator on the channel with PET-MAD, 10 runs (285 atoms): 1,352 to 2,229 s each on 16 vCPUs (AMD EPYC).", "r²SCAN relaxation of the stack in our DFT code, 10 runs (375 atoms): 516 to 1,928 s each on 16 vCPUs (AMD EPYC, Intel Xeon)."]}